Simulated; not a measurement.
{"layers_of": "Hf", "formula": "Hf", "series": "Only the coverage changes.", "face": "HfN(100)", "about": "Part of a network of reactions for the thermal atomic layer deposition of HfN on itself. The slab was cut from the crystal at rev-vdW-DF2's lattice (a = 4.529 Å), and is 6.9 Å thick, with its lowest 50% of atoms held and Hf and N outermost. In rev-vdW-DF2 it had the lowest surface energy of 6 endings with the film's own formula, of 6 low-index faces that aren't polar, each in its smallest cell. In rev-vdW-DF2's tests of this slab with Cl, CO and an adatom, a finer k-mesh than the energies' moved an energy of adsorption by up to 0.02 eV (1.1%), a wider cell (where the site was the same) by 0.01 eV (0.6%), and more held layers by 0.07 eV (3.0%), where the percentages are of those energies' mean size. Its low work function can bring the program's warning of density in the vacuum, but 7.5 Å more vacuum moved the energies of NH₃, NH₂ and Br by at most 0.001 eV (0.1% of their binding). Vibrations are taken on a rigid slab, so by the reduced mass the stretch of a bond to one of its N, other than H's, can be a quarter or more too low.", "method": "Plane-wave PAW DFT in our DFT code. rev-vdW-DF2 made the structures and vibrations, from starts that learned potentials proposed, and r²SCAN+rVV10, optB88-vdW and RPBE are single points on those structures. optB88-vdW is close kin to rev-vdW-DF2, so their agreement shows little. RPBE has no dispersion, so it binds large fragments too weakly, to the slab and to each other. A star marks what is adsorbed. Energies are electronic, with no zero-point energy unless they say so. PET-MAD ran with D3 dispersion. The slab is Hf40N40, with its lowest 40 atoms held, in a cell of 1.03 nm² by 22.5 Å, with a dipole correction. Its k-mesh is 2×2 shifted for structures and 3×3 for energies, which are extrapolated from a Gaussian smearing of 0.2 eV. Each energy had a search for lower electronic states. rev-vdW-DF2's also tested for a magnet, and the other methods have spin only where it found one. Each layer is the lowest that was found with every copy whole and touching the slab, and with no atom of the slab over about 1.8 Å from its site. It has to repeat with the cell, so an order that doesn't fit is missed. Copies may not come within bonding distance, of about 1.25 single bonds, except by metal, Si or B atoms, or as bare P. Nothing here tests a layer against breaking up, or against a compound of the film.", "known_errors": ["Against 9 binding energies of H, O and small molecules on Ru, Rh and Ir, derived from measurements, the mean absolute error was 0.33 eV (29% of the mean size) in rev-vdW-DF2, 0.49 (43%) in r²SCAN+rVV10, 0.33 (29%) in optB88-vdW and 0.29 (25%) in RPBE. In rev-vdW-DF2, all of them were too strong. RPBE's error is mostly that of NH₃ and two alkanes, which it binds too weakly or not at all. In rev-vdW-DF2, 7 differences between them of over 0.2 eV (0.61 on average) were 25% off, and 100% had the right sign. So rev-vdW-DF2 missed our pass mark (0.2 eV and 25%, with differences under 50% off and 85% right in sign). Trends between faces are barely tested. No measured case had a halogen, a precursor or a large ligand, or was on Mo or a compound.", "Against the 7 densest layers seen in vacuum on Ru and Rh, the mean absolute error was 0.10 of a layer (17% of the mean size) in rev-vdW-DF2, 0.14 (23%) in r²SCAN+rVV10, 0.10 (17%) in optB88-vdW and 0.08 (14%) in RPBE. Ours end where one more molecule binds by under 30 kT, partly at assumed temperatures, and Cl's and Br's were 56% and 31% too dense in rev-vdW-DF2, though slow sticking may limit the measured ones. Against 2 measured falls of binding with coverage on Ru, the mean absolute error was 0.18 eV (41% of the mean size) in rev-vdW-DF2, 0.15 (34%) in r²SCAN+rVV10, 0.18 (40%) in optB88-vdW and 0.07 (16%) in RPBE. So rev-vdW-DF2 met our pass mark (20% in the layers, and 0.2 eV and 50% in the falls). No measured case was of a large ligand, or on Mo or a compound.", "For 42 random fragments and faces, a search twice as long from another seed differed by 0.010 eV a copy on average over 216 counts (4% of their mean change with coverage), and 0.24 at worst, where no atom of the slab had moved by over 0.8 Å. Where one had, it was 0.037 eV a copy on average over 69 counts (11% of their mean change with coverage), and 0.23 at worst.", "In 54 random cases with no spin in the narrower cells, VASP's r²SCAN+rVV10 gave the changes in a copy's mean energy with coverage within 0.011 eV of this program's on average (2.4% of their mean size), and 0.05 eV at worst."], "search": "At each count the learned potential PET-MAD began 64 to 80 relaxations, of ordered and random arrangements and of changes to the lowest. Another learned potential also ranked the lowest, with short anneals. DFT relaxed up to 3 of each count, and a lower one may exist.", "reaction": "Hf(solid) → Hf*", "how_to_read": "A further copy's energy is the mean for those added since the row before. Structures have z from the clean slab's highest atom. Only the last listed copy vibrates, with everything else still, and it needn't be a typical one.", "clean_face_in_rev-vdW-DF2": {"sides_Å": [[10.13, 0.0], [0.0, 10.13]], "repeats_of_its_smallest_cell": 10, "work_function_eV": 2.87, "highest_atoms_Å": "Hf 6.09 7.09 -2.32; Hf 7.10 4.05 -2.32; Hf 8.11 1.01 -2.32; Hf 3.05 6.08 -2.32; Hf 4.06 3.04 -2.32; Hf 5.07 0.00 -2.32; Hf 0.01 5.06 -2.32; Hf 1.02 2.03 -2.32; Hf 2.03 9.12 -2.32; Hf 9.12 8.10 -2.32; N 7.10 9.12 -2.30; N 8.11 6.08 -2.30; N 9.13 3.04 -2.30; N 4.06 8.10 -2.30; N 5.07 5.06 -2.30; N 6.09 2.03 -2.30; N 1.02 7.09 -2.30; N 2.03 4.05 -2.30; N 3.05 1.01 -2.30; N 0.01 0.00 -2.30; Hf 7.10 9.11 -0.14; Hf 8.11 6.08 -0.14; Hf 9.12 3.04 -0.14; Hf 4.06 8.10 -0.14; Hf 5.07 5.06 -0.14; Hf 6.09 2.02 -0.14; Hf 1.02 7.09 -0.14; Hf 2.03 4.05 -0.14; Hf 3.05 1.01 -0.14; Hf 0.01 0.00 -0.14; N 6.09 7.09 0.00; N 7.10 4.05 0.00; N 8.11 1.01 0.00; N 3.05 6.08 0.00; N 4.06 3.04 0.00; N 5.07 0.00 0.00; N 0.01 5.06 0.00; N 1.02 2.02 0.00; N 2.04 9.11 0.00; N 9.13 8.10 0.00"}, "layers": [{"copies": 1, "per_nm²": 1.0, "each_further_copy_eV": {"rev-vdW-DF2": 2.29, "r²SCAN+rVV10": 2.28, "optB88-vdW": 2.17, "RPBE": 2.42, "range": "0.25 eV, 11% of their mean size (0.12 eV without RPBE)", "signs": "agree"}, "in_rev-vdW-DF2": {"copies_by_their_bonds": {"Hf to 4 Hf and 1 N": 1}, "bonds_to_the_slab_Å": {"Hf–Hf": "3.08", "Hf–N": "2.07"}, "mean_bader_charge_e": 0.2, "work_function_eV": 2.84, "moment_of_the_cell_μB": 1.17, "largest_move_of_a_slab_atom_Å": 0.1, "the_last_copy's_wavenumbers_cm-1": "65 65 144", "structure_Å": "Hf 5.07 10.13 1.99"}}, {"copies": 2, "per_nm²": 1.9, "each_further_copy_eV": {"rev-vdW-DF2": 0.68, "r²SCAN+rVV10": 0.88, "optB88-vdW": 0.63, "RPBE": 0.85, "range": "0.25 eV, 33% of their mean size (0.25 eV without RPBE)", "signs": "agree"}, "mean_of_all_copies_eV": {"rev-vdW-DF2": 1.48, "r²SCAN+rVV10": 1.58, "optB88-vdW": 1.4, "RPBE": 1.64}, "in_rev-vdW-DF2": {"copies_by_their_bonds": {"Hf to 4 Hf and 1 N": 2}, "bonds_to_the_slab_Å": {"Hf–Hf": "3.02 to 3.20", "Hf–N": "2.10"}, "to_the_nearest_other_copy_Å": "2.82", "contacts_of_bonding_length_between_copies": {"Hf–Hf": 1}, "mean_bader_charge_e": 0.19, "work_function_eV": 3.1, "largest_move_of_a_slab_atom_Å": 0.14, "the_last_copy's_wavenumbers_cm-1": "73 100 148", "structure_Å": "Hf 3.88 2.98 2.02; Hf 1.21 2.08 2.02"}}, {"copies": 4, "per_nm²": 3.9, "each_further_copy_eV": {"rev-vdW-DF2": 0.35, "r²SCAN+rVV10": 0.34, "optB88-vdW": 0.33, "RPBE": 0.5, "range": "0.17 eV, 45% of their mean size (0.02 eV without RPBE)", "signs": "agree"}, "mean_of_all_copies_eV": {"rev-vdW-DF2": 0.92, "r²SCAN+rVV10": 0.96, "optB88-vdW": 0.86, "RPBE": 1.07}, "in_rev-vdW-DF2": {"copies_by_their_bonds": {"Hf to 4 Hf and 1 N": 4}, "bonds_to_the_slab_Å": {"Hf–Hf": "2.85 to 3.69", "Hf–N": "2.14 to 2.31"}, "to_the_nearest_other_copy_Å": "2.83", "contacts_of_bonding_length_between_copies": {"Hf–Hf": 5}, "mean_bader_charge_e": 0.19, "work_function_eV": 3.33, "largest_move_of_a_slab_atom_Å": 0.14, "the_last_copy's_wavenumbers_cm-1": "97 122 143", "structure_Å": "Hf 6.09 7.12 2.01; Hf 6.55 4.33 2.19; Hf 3.60 5.80 2.19; Hf 4.05 3.01 2.01"}}, {"copies": 6, "per_nm²": 5.8, "each_further_copy_eV": {"rev-vdW-DF2": 0.06, "r²SCAN+rVV10": 0.03, "optB88-vdW": 0.05, "RPBE": 0.17, "range": "0.14 eV, of values near zero (0.03 eV without RPBE)", "signs": "too near zero to tell"}, "mean_of_all_copies_eV": {"rev-vdW-DF2": 0.63, "r²SCAN+rVV10": 0.65, "optB88-vdW": 0.59, "RPBE": 0.77}, "in_rev-vdW-DF2": {"copies_by_their_bonds": {"Hf to 4 Hf and 1 N": 6}, "bonds_to_the_slab_Å": {"Hf–Hf": "2.96 to 3.39", "Hf–N": "2.18 to 2.21"}, "to_the_nearest_other_copy_Å": "2.88 to 2.89", "contacts_of_bonding_length_between_copies": {"Hf–Hf": 8}, "mean_bader_charge_e": 0.23, "work_function_eV": 3.56, "largest_move_of_a_slab_atom_Å": 0.15, "the_last_copy's_wavenumbers_cm-1": "93 104 138", "structure_Å": "Hf 3.07 6.01 2.06; Hf 7.09 4.22 2.07; Hf -0.01 5.13 2.06; Hf 4.17 3.33 2.13; Hf 9.02 7.81 2.13; Hf 6.10 6.92 2.07"}}, {"copies": 7, "per_nm²": 6.8, "each_further_copy_eV": {"rev-vdW-DF2": 0.02, "r²SCAN+rVV10": -0.08, "optB88-vdW": 0.01, "RPBE": 0.08, "range": "0.16 eV, of values near zero (0.10 eV without RPBE)", "signs": "differ, but only by RPBE's"}, "mean_of_all_copies_eV": {"rev-vdW-DF2": 0.54, "r²SCAN+rVV10": 0.54, "optB88-vdW": 0.51, "RPBE": 0.67}, "in_rev-vdW-DF2": {"copies_by_their_bonds": {"Hf to 4 Hf and 1 N": 7}, "bonds_to_the_slab_Å": {"Hf–Hf": "2.96 to 3.43", "Hf–N": "2.17 to 2.24"}, "to_the_nearest_other_copy_Å": "2.92 to 3.22", "contacts_of_bonding_length_between_copies": {"Hf–Hf": 10}, "mean_bader_charge_e": 0.25, "work_function_eV": 3.59, "largest_move_of_a_slab_atom_Å": 0.17, "the_last_copy's_wavenumbers_cm-1": "75 88 130", "structure_Å": "Hf 5.15 10.02 2.08; Hf 9.10 8.12 2.05; Hf 6.24 7.14 2.10; Hf 7.16 4.08 2.08; Hf 8.04 0.97 2.09; Hf 2.06 9.05 2.10; Hf -0.27 5.20 2.15"}}, {"copies": 8, "per_nm²": 7.8, "each_further_copy_eV": {"rev-vdW-DF2": -0.93, "r²SCAN+rVV10": -1.11, "optB88-vdW": -0.91, "RPBE": -0.84, "range": "0.27 eV, 28% of their mean size (0.20 eV without RPBE)", "signs": "agree"}, "mean_of_all_copies_eV": {"rev-vdW-DF2": 0.36, "r²SCAN+rVV10": 0.34, "optB88-vdW": 0.33, "RPBE": 0.48}, "in_rev-vdW-DF2": {"copies_by_their_bonds": {"Hf to 4 Hf and 1 N": 8}, "bonds_to_the_slab_Å": {"Hf–Hf": "3.04 to 3.20", "Hf–N": "2.20 to 2.23"}, "to_the_nearest_other_copy_Å": "2.92 to 3.10", "contacts_of_bonding_length_between_copies": {"Hf–Hf": 13}, "mean_bader_charge_e": 0.24, "work_function_eV": 3.75, "largest_move_of_a_slab_atom_Å": 0.18, "the_last_copy's_wavenumbers_cm-1": "88 98 133", "structure_Å": "Hf 0.03 5.04 2.09; Hf 8.24 1.09 2.11; Hf 7.14 3.99 2.11; Hf 2.92 6.00 2.11; Hf 1.00 2.05 2.09; Hf 4.02 3.10 2.11; Hf 1.90 9.09 2.11; Hf 9.26 8.13 2.11"}}, {"copies": 9, "per_nm²": 8.8, "each_further_copy_eV": {"rev-vdW-DF2": -0.86, "r²SCAN+rVV10": -1.45, "optB88-vdW": -0.82, "RPBE": -0.89, "range": "0.63 eV, 63% of their mean size (0.63 eV without RPBE)", "signs": "agree"}, "mean_of_all_copies_eV": {"rev-vdW-DF2": 0.22, "r²SCAN+rVV10": 0.14, "optB88-vdW": 0.2, "RPBE": 0.33}, "in_rev-vdW-DF2": {"copies_by_their_bonds": {"Hf to 4 Hf and 1 N": 9}, "bonds_to_the_slab_Å": {"Hf–Hf": "3.06 to 3.16", "Hf–N": "2.23 to 2.24"}, "to_the_nearest_other_copy_Å": "3.05 to 3.18", "contacts_of_bonding_length_between_copies": {"Hf–Hf": 16}, "mean_bader_charge_e": 0.24, "work_function_eV": 3.9, "moment_of_the_cell_μB": 2.83, "largest_move_of_a_slab_atom_Å": 0.18, "the_last_copy's_wavenumbers_cm-1": "85 89 131", "structure_Å": "Hf 2.92 6.05 2.14; Hf 7.12 3.93 2.14; Hf 5.05 0.12 2.14; Hf 2.00 9.13 2.10; Hf 4.05 3.01 2.10; Hf 8.12 1.04 2.10; Hf 0.04 5.05 2.10; Hf 1.02 2.03 2.11; Hf 9.25 8.13 2.14"}}, {"copies": 10, "per_nm²": 9.7, "each_further_copy_eV": {"rev-vdW-DF2": -1.53, "r²SCAN+rVV10": -2.02, "optB88-vdW": -1.46, "RPBE": -1.55, "range": "0.56 eV, 34% of their mean size (0.56 eV without RPBE)", "signs": "agree"}, "mean_of_all_copies_eV": {"rev-vdW-DF2": 0.05, "r²SCAN+rVV10": -0.08, "optB88-vdW": 0.04, "RPBE": 0.14}, "in_rev-vdW-DF2": {"copies_by_their_bonds": {"Hf to 4 Hf and 1 N": 10}, "bonds_to_the_slab_Å": {"Hf–Hf": "3.10", "Hf–N": "2.25"}, "to_the_nearest_other_copy_Å": "3.20", "contacts_of_bonding_length_between_copies": {"Hf–Hf": 20}, "mean_bader_charge_e": 0.23, "work_function_eV": 4.16, "moment_of_the_cell_μB": 6.14, "largest_move_of_a_slab_atom_Å": 0.16, "the_last_copy's_wavenumbers_cm-1": "99 100 134", "structure_Å": "Hf 5.07 0.00 2.13; Hf 2.03 9.11 2.13; Hf 8.11 1.01 2.13; Hf 4.06 3.04 2.13; Hf 0.01 5.06 2.13; Hf 1.02 2.03 2.13; Hf 7.10 4.05 2.13; Hf 6.09 7.09 2.13; Hf 9.12 8.10 2.13; Hf 3.05 6.08 2.13"}}, {"copies": 11, "per_nm²": 10.7, "each_further_copy_eV": {"rev-vdW-DF2": 1.27, "r²SCAN+rVV10": 1.61, "optB88-vdW": 1.19, "RPBE": 1.59, "range": "0.42 eV, 30% of their mean size (0.42 eV without RPBE)", "signs": "agree"}, "mean_of_all_copies_eV": {"rev-vdW-DF2": 0.16, "r²SCAN+rVV10": 0.08, "optB88-vdW": 0.14, "RPBE": 0.27}, "in_rev-vdW-DF2": {"copies_by_their_bonds": {"Hf to 4 Hf and 1 N": 10, "Hf to 1 Hf": 1}, "bonds_to_the_slab_Å": {"Hf–Hf": "3.02 to 3.31", "Hf–N": "2.25 to 2.28"}, "to_the_nearest_other_copy_Å": "2.77 to 3.12", "contacts_of_bonding_length_between_copies": {"Hf–Hf": 24}, "mean_bader_charge_e": 0.19, "work_function_eV": 4.14, "moment_of_the_cell_μB": 3.61, "largest_move_of_a_slab_atom_Å": 0.32, "the_last_copy_is_bonded": "Hf to 4 Hf and 1 N", "the_last_copy's_wavenumbers_cm-1": "84 119 137", "structure_Å": "Hf 2.04 4.05 3.49; Hf 6.13 7.11 2.12; Hf 8.07 0.99 2.12; Hf 4.21 2.94 2.17; Hf 9.11 8.15 2.12; Hf 5.09 10.08 2.12; Hf 7.10 4.05 2.11; Hf 2.04 -1.01 2.11; Hf 3.14 6.22 2.17; Hf 0.93 1.88 2.17; Hf 9.99 5.16 2.17"}}, {"copies": 13, "per_nm²": 12.7, "each_further_copy_eV": {"rev-vdW-DF2": 0.74, "r²SCAN+rVV10": 1.1, "optB88-vdW": 0.67, "RPBE": 0.88, "range": "0.43 eV, 51% of their mean size (0.43 eV without RPBE)", "signs": "agree"}, "mean_of_all_copies_eV": {"rev-vdW-DF2": 0.25, "r²SCAN+rVV10": 0.23, "optB88-vdW": 0.22, "RPBE": 0.37}, "in_rev-vdW-DF2": {"copies_by_their_bonds": {"Hf to 4 Hf and 1 N": 9, "Hf to 1 Hf": 4}, "bonds_to_the_slab_Å": {"Hf–Hf": "3.03 to 3.33", "Hf–N": "2.25 to 2.30"}, "to_the_nearest_other_copy_Å": "2.78 to 3.06", "contacts_of_bonding_length_between_copies": {"Hf–Hf": 33}, "mean_bader_charge_e": 0.13, "work_function_eV": 4.15, "largest_move_of_a_slab_atom_Å": 0.41, "the_last_copy_is_bonded": "Hf to 1 Hf", "the_last_copy's_wavenumbers_cm-1": "82 120 126", "structure_Å": "Hf 3.47 8.39 3.26; Hf 0.60 9.84 3.25; Hf 3.14 5.76 2.19; Hf 8.80 8.02 2.19; Hf 3.06 1.00 3.59; Hf 0.93 2.34 2.19; Hf 7.10 4.05 2.11; Hf 5.98 7.04 2.16; Hf 8.22 1.06 2.16; Hf 4.21 3.06 2.12; Hf 5.40 0.08 2.19; Hf -0.14 5.04 2.12; Hf 1.02 7.10 3.59"}}], "denser_layers": "With 14 copies PET-MAD's relaxations left no such layer: a copy rose out of contact with the slab (32 starts). DFT didn't try that count. So the last row is where the search ended, and a real layer may saturate before or after it.", "unevenness": "In rev-vdW-DF2 these counts lie above patches of a thinner and a denser layer: 2 (2.87 eV a cell), 4 (3.47 eV a cell), 6 (3.50 eV a cell), 7 (3.47 eV a cell), 8 (2.49 eV a cell), 9 (1.58 eV a cell), 11 (0.35 eV a cell). Either the copies gather into islands, or the cell or the search missed a lower arrangement.", "whether_the_methods_agree_on_further_copies": {"margin_eV": 0.05, "on_each_member's_sign": {"agree": 8, "disagree": 1, "too_close_to_tell": 1}, "on_each_pair's_order": {"agree": 42, "disagree": 1, "too_close_to_tell": 2}}, "doubts": ["Some of these results are doubtful; see the notes after them."], "notes_on_the_results": {"doubts": ["The layer of 9 has a moment in r²SCAN+rVV10 that differs from rev-vdW-DF2's by over 2 μB, so that energy may include the slab's own magnetism.", "The layer of 10 has a moment in r²SCAN+rVV10 that differs from rev-vdW-DF2's by over 2 μB, so that energy may include the slab's own magnetism.", "The layer of 11 has a moment in r²SCAN+rVV10 that differs from rev-vdW-DF2's by over 2 μB, so that energy may include the slab's own magnetism.", "With 1, 2, 4, 6, 7, 8, 9, 10, 11 in the cell, the vibrating copy is bonded to a light atom of the slab, which is held still. By the reduced mass that can put the bond's stretch a quarter or more too low."]}, "run_times": ["a search for a fragment's layers with the learned potential PET-MAD (95 atoms): 1,304 s on 16 vCPUs (AMD EPYC).", "anneals by molecular dynamics, and relaxations with a learned potential, and not DFT, 10 runs (81 to 93 atoms): 33 to 112 s each on one shared H100.", "relaxations with a learned potential, and not DFT, 10 runs (81 to 93 atoms): 1 s each on one shared H100.", "rev-vdW-DF2 relaxation of a slab in our DFT code, 21 runs (80 to 93 atoms): 41 to 922 s each on 16 vCPUs (AMD EPYC, Intel Xeon).", "rev-vdW-DF2 single point on a slab in our DFT code, with a search for lower electronic states, 12 runs (80 to 93 atoms): 29 to 2,061 s each on 16 vCPUs (AMD EPYC, Intel Xeon).", "r²SCAN+rVV10 single point on a slab in our DFT code, with a search for lower electronic states, 11 runs (80 to 93 atoms): 212 to 3,328 s each on 16 vCPUs (AMD EPYC, Intel Xeon).", "optB88-vdW single point on a slab in our DFT code, with a search for lower electronic states, 11 runs (80 to 93 atoms): 61 to 1,480 s each on 16 vCPUs (AMD EPYC, Intel Xeon).", "RPBE single point on a slab in our DFT code, with a search for lower electronic states, 11 runs (80 to 93 atoms): 51 to 2,073 s each on 16 vCPUs (AMD EPYC, Intel Xeon).", "rev-vdW-DF2 force constants of an adsorbate by finite differences in our DFT code, 10 runs (81 to 93 atoms): 108 to 811 s each on 16 vCPUs (AMD EPYC, Intel Xeon)."]}